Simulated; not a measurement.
{"formula": "LiLa4AuO8", "space_group": "Cmmm", "property": "Seebeck coefficient against doping and temperature", "of": {"carriers": "electrons"}, "method": {"name": "Boltzmann equation at a constant relaxation time, on HSE06's bands with spin–orbit coupling, as our own script fitted them to its levels and r²SCAN's", "program": "The DFT code and BoltzTraP2 26.3.1", "known_error": "In our only tests with gaps over 1 eV in r²SCAN, on three oxides and TiCoSb, whose gaps reach 2.2 eV, it fell short of all 14 measured coefficients, typically by a third."}, "notes": ["BoltzTraP2 interpolated the bands from 126 k-points that symmetry leaves distinct, and misses further points near the edges by about 1 meV.", "Each mass is that of one parabolic band with as many electrons and the same conductivity or Seebeck coefficient.", "While one sign of carrier conducts, the coefficient depends on how the relaxation time changes with energy, and not on its length. The second set of values has scattering in proportion to the density of states, which in doped crystals missed measurements by more, nearly always falling short, and sometimes had the wrong sign.", "The highest power factor is sought among the dopings of 10¹⁷ to 10²¹ per cm³ that give the coefficient the carriers' own sign, and leave the Fermi level within 0.5 eV of the gap.", "Doping only moves the Fermi level in the static crystal's bands, which is crude at 10²¹ per cm³. Phonon drag and polarons are left out, and whether the crystal can be so doped or so heated isn't calculated.", "The remaining notes are on the crystal's structure and ground state.", "In our tests on compounds of Rh, Ir, Pd, Pt or Au with oxygen or a halogen, the gap in r²SCAN was typically 30 to 50% narrower than HSE06's, which may itself be too wide."], "caution": "Some of these results are doubtful; see the notes after them.", "values": {"net_doping_per_cm3": [1e+18, 1e+19, 1e+20, 1e+21], "seebeck_coefficient_microvolt_per_K": {"300 K": [-597, -399, -201, -39], "600 K": [-657, -458, -260, -75], "900 K": [-691, -493, -295, -103]}, "seebeck_coefficient_with_scattering_by_density_of_states_microvolt_per_K": {"300 K": [-591, -393, -196, -33], "600 K": [-649, -451, -252, -64], "900 K": [-680, -482, -283, -87]}, "seebeck_coefficient_by_axis_microvolt_per_K": {"a": {"300 K": [-597, -399, -201, -39], "600 K": [-657, -458, -260, -75], "900 K": [-692, -493, -295, -103]}, "b": {"300 K": [-580, -382, -184, -18], "600 K": [-632, -433, -234, -39], "900 K": [-658, -459, -260, -57]}, "c": {"300 K": [-597, -399, -201, -39], "600 K": [-657, -458, -260, -75], "900 K": [-691, -493, -295, -103]}}, "conductivity_over_relaxation_time_1e18_per_ohm_m_s": {"300 K": [0.023, 0.23, 2.2, 20], "600 K": [0.022, 0.22, 2.2, 20], "900 K": [0.021, 0.21, 2.1, 19]}, "conductivity_over_relaxation_time_by_axis_1e18_per_ohm_m_s": {"a": {"300 K": [0.034, 0.34, 3.4, 30], "600 K": [0.033, 0.33, 3.2, 30], "900 K": [0.031, 0.31, 3.1, 28]}, "b": {"300 K": [5e-05, 0.00049, 0.0047, 0.028], "600 K": [4e-05, 0.0004, 0.0039, 0.025], "900 K": [3.4e-05, 0.00033, 0.0032, 0.022]}, "c": {"300 K": [0.034, 0.34, 3.4, 30], "600 K": [0.032, 0.32, 3.2, 29], "900 K": [0.031, 0.31, 3.1, 28]}}, "fermi_level_above_the_conduction_band_bottom_eV": {"300 K": [-0.13, -0.07, 0.0, 0.17], "600 K": [-0.29, -0.17, -0.04, 0.17], "900 K": [-0.47, -0.29, -0.11, 0.16]}, "conductivity_mass_in_electron_masses": {"300 K": [1.2, 1.2, 1.3, 1.4], "600 K": [1.3, 1.3, 1.3, 1.4], "900 K": [1.4, 1.4, 1.4, 1.5]}, "seebeck_mass_in_electron_masses": {"300 K": [2.2, 2.2, 2.1, 1.3], "600 K": [1.8, 1.8, 1.7, 1.3], "900 K": [1.5, 1.5, 1.5, 1.2]}, "highest_power_factor_over_relaxation_time_1e10_W_per_m_K2_s": {"300 K": 9.4, "600 K": 18, "900 K": 25}, "doping_at_that_power_factor_per_cm3": {"300 K": 1e+20, "600 K": 3e+20, "900 K": 4e+20}, "seebeck_coefficient_at_that_power_factor_microvolt_per_K": {"300 K": -169, "600 K": -172, "900 K": -174}, "gap_of_these_bands_eV": 3.39}, "structure": {"cell": {"a": 5.753, "b": 12.485, "c": 5.753}, "sites": [["Li", "2a", 0, 0, 0], ["La", "4i", 0, 0.351, 0], ["La", "4j", 0, 0.1496, 0.5], ["Au", "2c", 0.5, 0, 0.5], ["O", "8m", 0.25, 0.25, 0.2493], ["O", "8o", 0.2525, 0, 0.2526]], "relaxed_in": "r²SCAN", "starting_structure": "a measured one from the Crystallography Open Database"}, "ground_state": {"method": "r²SCAN", "program": "dft", "energy_above_hull_meV_per_atom": 0, "magnetic_order": "none"}, "notes_on_the_results": {"notes": ["The bands are r²SCAN's, corrected by a fit to HSE06's own levels at 38 k-points. Near the edges the fit misses a point that is left out of it by about 6 meV, on average.", "The bands have a gap of 3.39 eV, against a gap of 2.14 eV in r²SCAN with spin–orbit coupling. HSE06 places f bands only roughly, so these results would be unreliable if the narrow f bands of La lay near a band edge, which this calculation doesn't tell.", "Within 0.3 eV of their bottom, the conduction bands have minima at the zone-boundary point k = (0.5, 0.5, 0.5) (one valley). Here k is in the reciprocal axes of the conventional cell. Valleys with a barrier of under 15 meV between them count as one.", "The values without an axis are for grains of all orientations side by side. It can conduct under 5% as well along b as it does at best, so the coefficient there is of little use."]}, "run_times": {"this_property": ["r²SCAN+SOC single point with band energies, 4 runs (14 atoms, 48 k-points): from 11 s (bands at 8 k-points) to 29 s (bands at 74 k-points) on 16 vCPUs (AMD EPYC), summing to 86 s.", "Gaussian-process model of a hybrid's correction to the bands, 3 runs: 1 to 2 s each on 4 vCPUs (AMD EPYC), summing to 4 s.", "HSE06+SOC single point with band energies, 2 runs (14 atoms, 3×3×3 k-mesh, light settings): 71 s (bands at 12 k-points) and 75 s (bands at 18 k-points) on 16 vCPUs (AMD EPYC).", "BoltzTraP2, band interpolation and Boltzmann transport (14 atoms, 14 bands, 126 irreducible k-points): 4 s on 4 vCPUs (AMD EPYC).", "BoltzTraP2, band interpolation and search for valleys (14 atoms, 14 bands, 126 irreducible k-points): 2 s on 4 vCPUs (AMD EPYC).", "Together these used 63 vCPU-minutes."]}}